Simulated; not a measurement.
{"formula": "MnTiTeO6", "space_group": "P-31c", "property": "infrared spectrum", "method": {"name": "r²SCAN+U (U = 1.7 eV on Mn and 1.4 eV on Ti), from the harmonic vibrations at Γ and the Born charges, with those charges from Berry phases, and with the electronic permittivity in HSE06", "program": "dft", "known_error": "In our tests of r²SCAN on 200 measured infrared and Raman lines of 41 crystals, half of the frequencies were within 1.6% and nine in ten within 7%, soft ones worst, but no intensity was compared with a measurement; none of those tests was on a magnet."}, "notes": ["In our tests HSE06's electronic permittivity was 5% below the measured one in MnO, and 7 to 25% below PBEsol+U's in four oxides.", "By symmetry, the optical modes are 3A1g + 8Eg, seen in Raman spectra alone; 5A2u + 9Eu, seen in infrared spectra alone; and 4A1u + 5A2g, seen in neither.", "Only a few kinds of bond are examined in naming a mode's motion, so it may also stretch others.", "The lines are at their harmonic, transverse frequencies. Stability away from Γ wasn't calculated. Intensities are areas, averaged over directions and for a mole of the formula as it's written. A relative one has the largest as 100, and is null where symmetry forbids the line. Brackets give the direction of the field that is absorbed. Only the main shares of the kinetic energy are given.", "The values leave out spin–orbit coupling.", "The remaining notes are on the crystal's structure and ground state.", "In our tests on oxides of divalent Mn or Ni, the gap in r²SCAN with a U was mostly too narrow, by up to 1.8 eV.", "r²SCAN+U can choose the wrong magnetic order, or give one to a crystal that really has none."], "caution": "Some of these results are doubtful; see the notes after them.", "structure": {"cell": {"a": 5.12, "c": 9.267}, "sites": [["Mn", "2b", 0, 0, 0], ["Ti", "2c", "1/3", "2/3", 0.25], ["Te", "2d", "2/3", "1/3", 0.25], ["O", "12i", 0.0064, 0.3643, 0.6366]], "relaxed_in": "r²SCAN+U (U = 1.7 eV on Mn and 1.4 eV on Ti)", "starting_structure": "a calculated one from the Alexandria database"}, "values": {"infrared_active_lines": 14, "strongest_line_cm-1": 319, "its_intensity_km_per_mol": 2708, "total_intensity_km_per_mol": 8624, "highest_polar_longitudinal_frequency_cm-1": 753, "lines": [{"frequency_cm-1": 77, "symmetry": "Eg", "relative_intensity": null, "raman_active": true, "kinetic_energy": "Te 49%, O 34%, Ti 18%"}, {"frequency_cm-1": 111, "symmetry": "A2g", "relative_intensity": null, "raman_active": false, "kinetic_energy": "Te 70%, Ti 25%"}, {"frequency_cm-1": 116, "symmetry": "A2u (∥ c)", "relative_intensity": 5, "raman_active": false, "kinetic_energy": "Ti 42%, Te 37%, Mn 18%"}, {"frequency_cm-1": 143, "symmetry": "Eu (⊥ c)", "relative_intensity": 1, "raman_active": false, "kinetic_energy": "Mn 97%"}, {"frequency_cm-1": 143, "symmetry": "A2g", "relative_intensity": null, "raman_active": false, "kinetic_energy": "Ti 55%, O 32%"}, {"frequency_cm-1": 165, "symmetry": "Eu (⊥ c)", "relative_intensity": 12, "raman_active": false, "kinetic_energy": "Mn 83%"}, {"frequency_cm-1": 172, "symmetry": "A2u (∥ c)", "relative_intensity": 7, "raman_active": false, "kinetic_energy": "Mn 59%, Ti 20%, O 20%"}, {"frequency_cm-1": 211, "symmetry": "A1u", "relative_intensity": null, "raman_active": false, "kinetic_energy": "Mn 98%"}, {"frequency_cm-1": 222, "symmetry": "Eu (⊥ c)", "relative_intensity": 0, "raman_active": false, "kinetic_energy": "O 97%"}, {"frequency_cm-1": 266, "symmetry": "Eg", "relative_intensity": null, "raman_active": true, "kinetic_energy": "O 95%"}, {"frequency_cm-1": 270, "symmetry": "A2u (∥ c)", "relative_intensity": 0, "raman_active": false, "kinetic_energy": "O 87%"}, {"frequency_cm-1": 300, "symmetry": "A2g", "relative_intensity": null, "raman_active": false, "kinetic_energy": "O 95%"}, {"frequency_cm-1": 319, "symmetry": "Eu (⊥ c)", "relative_intensity": 100, "raman_active": false, "kinetic_energy": "O 75%, Ti 16%"}, {"frequency_cm-1": 335, "symmetry": "Eg", "relative_intensity": null, "raman_active": true, "kinetic_energy": "O 72%, Ti 22%"}, {"frequency_cm-1": 348, "symmetry": "A1u", "relative_intensity": null, "raman_active": false, "kinetic_energy": "O 99%"}, {"frequency_cm-1": 367, "symmetry": "Eu (⊥ c)", "relative_intensity": 6, "raman_active": false, "kinetic_energy": "Ti 57%, Te 27%"}, {"frequency_cm-1": 368, "symmetry": "Eg", "relative_intensity": null, "raman_active": true, "kinetic_energy": "Ti 48%, Te 29%, O 23%"}, {"frequency_cm-1": 376, "symmetry": "A1g", "relative_intensity": null, "raman_active": true, "kinetic_energy": "O 100%"}, {"frequency_cm-1": 441, "symmetry": "Eu (⊥ c)", "relative_intensity": 85, "raman_active": false, "kinetic_energy": "O 91%", "motion": "stretches Ti–O"}, {"frequency_cm-1": 453, "symmetry": "Eg", "relative_intensity": null, "raman_active": true, "kinetic_energy": "O 94%", "motion": "stretches Ti–O"}, {"frequency_cm-1": 491, "symmetry": "Eg", "relative_intensity": null, "raman_active": true, "kinetic_energy": "O 97%", "motion": "stretches Ti–O"}, {"frequency_cm-1": 497, "symmetry": "Eu (⊥ c)", "relative_intensity": 42, "raman_active": false, "kinetic_energy": "O 96%", "motion": "stretches Ti–O"}, {"frequency_cm-1": 518, "symmetry": "A2u (∥ c)", "relative_intensity": 22, "raman_active": false, "kinetic_energy": "O 80%", "motion": "stretches Ti–O"}, {"frequency_cm-1": 537, "symmetry": "A2g", "relative_intensity": null, "raman_active": false, "kinetic_energy": "O 94%", "motion": "stretches Ti–O and Te–O"}, {"frequency_cm-1": 574, "symmetry": "Eg", "relative_intensity": null, "raman_active": true, "kinetic_energy": "O 95%", "motion": "stretches Te–O"}, {"frequency_cm-1": 580, "symmetry": "Eu (⊥ c)", "relative_intensity": 9, "raman_active": false, "kinetic_energy": "O 97%", "motion": "stretches Te–O"}, {"frequency_cm-1": 605, "symmetry": "A2u (∥ c)", "relative_intensity": 23, "raman_active": false, "kinetic_energy": "O 81%", "motion": "stretches Te–O"}, {"frequency_cm-1": 645, "symmetry": "A1u", "relative_intensity": null, "raman_active": false, "kinetic_energy": "O 99%", "motion": "stretches Ti–O"}, {"frequency_cm-1": 646, "symmetry": "A1g", "relative_intensity": null, "raman_active": true, "kinetic_energy": "O 100%", "motion": "stretches Ti–O"}, {"frequency_cm-1": 655, "symmetry": "Eg", "relative_intensity": null, "raman_active": true, "kinetic_energy": "O 91%", "motion": "stretches Te–O"}, {"frequency_cm-1": 664, "symmetry": "Eu (⊥ c)", "relative_intensity": 8, "raman_active": false, "kinetic_energy": "O 92%", "motion": "stretches Te–O"}, {"frequency_cm-1": 676, "symmetry": "A1g", "relative_intensity": null, "raman_active": true, "kinetic_energy": "O 100%", "motion": "stretches Te–O"}, {"frequency_cm-1": 680, "symmetry": "A1u", "relative_intensity": null, "raman_active": false, "kinetic_energy": "O 100%", "motion": "stretches Te–O"}, {"frequency_cm-1": 711, "symmetry": "A2g", "relative_intensity": null, "raman_active": false, "kinetic_energy": "O 73%", "motion": "stretches Te–O and Ti–O"}]}, "ground_state": {"method": "r²SCAN+U", "program": "dft", "energy_above_hull_meV_per_atom": 30, "magnetic_order": "antiferromagnetic"}, "notes_on_the_results": {"notes": ["The second strongest line, at 441 cm⁻¹, is 85% as strong as the strongest, so a small error could make them change places.", "The Born charges, as means over directions and each element's atoms, are 2.76 for Mn, 5.14 for Ti, 5.00 for Te and −2.15 for O. A line's dipole needn't follow from the mean Born charges, since their principal values run from 3.31 to 6.05 for Ti, from 3.15 to 5.93 for Te and from −3.23 to −1.11 for O."]}, "run_times": {"this_property": ["r²SCAN+U finite-difference Γ-point phonons with their ground state (18 atoms, 75 k-points, spin-polarised): 2.6 min on 16 vCPUs (AMD EPYC).", "r²SCAN+U single point with Berry-phase polarisation, 10 runs (18 atoms, 144 k-points, spin-polarised): 11 to 49 s each on 16 vCPUs, summing to 5.3 min.", "HSE06 single point (18 atoms, 32 k-points, spin-polarised): 35 s on 16 vCPUs (AMD EPYC).", "HSE06 DFPT permittivity and Born charges with their ground state (18 atoms, 32 k-points, further k-points of its own for the field's response, spin-polarised): 2.6 min on 32 vCPUs (AMD EPYC).", "Together these used 3.7 vCPU-hours."]}}